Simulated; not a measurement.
{"formula": "KSO2Br", "space_group": "Pmmn", "property": "spin–orbit splittings at the band edges", "method": {"name": "r²SCAN with spin–orbit coupling", "program": "dft", "known_error": "In our tests on 11 semiconductors with no atom heavier than tellurium, r²SCAN's split-off energies were typically 5% under the measured ones (in Carrier and Wei, arXiv:cond-mat/0403409), while its gaps are usually too narrow, and its spin splittings have had only one test against measurement (Sakano et al., arXiv:1205.3005)."}, "notes": ["The bands, and so the gap, were made self-consistent with spin–orbit coupling, with no atom moved.", "The crystal has an inversion, which with time reversal keeps every level twofold, so no band's spins are split.", "Coordinates of k are in the reciprocal axes of the conventional cell.", "The remaining notes are on the crystal's structure and ground state.", "The gap in r²SCAN+rVV10 is typically 20 to 30% too narrow, by our tests."], "caution": "The crystal's structure or ground state is in some doubt; see the notes after the results.", "values": {"r²SCAN_gap_without_the_coupling_eV": 1.98, "r²SCAN_gap_with_the_coupling_eV": 1.96, "valence_top_at": "zone-boundary point k = (0.5, 0.5, 0.5)", "conduction_bottom_at": "near k = (0.48, 0, 0.25)", "valence_spin_splitting_meV": 0, "valence_spin_splitting_coefficient_α_eV_Å": 0, "conduction_spin_splitting_meV": 0, "conduction_spin_splitting_coefficient_α_eV_Å": 0}, "structure": {"origin_choice": 2, "cell": {"a": 5.247, "b": 5.739, "c": 7.229}, "sites": [["K", "2a", 0.25, 0.25, 0.2086], ["S", "2a", 0.25, 0.25, 0.7385], ["Br", "2b", 0.25, 0.75, 0.412], ["O", "4e", 0.25, 0.0383, 0.8522]], "relaxed_in": "r²SCAN+rVV10", "starting_structure": "a calculated one, made by putting other elements into a structure from the Materials Project or the Crystallography Open Database and relaxing it with the learned potential PET-OMat"}, "ground_state": {"method": "r²SCAN+rVV10", "program": "dft", "energy_above_hull_meV_per_atom": 50, "magnetic_order": "none"}, "notes_on_the_results": {"notes": ["Without the coupling, neither edge is a threefold level that lies clear of the other bands, so no split-off energy is given.", "The remaining notes are on the crystal's structure and ground state.", "The crystal's relaxation moved far from the starting structure.", "The crystal's relaxation began in space group P2_1/m with 10 atoms in the primitive cell, and ended within 0.03 Å of the higher symmetry of space group Pmmn."]}, "run_times": {"this_property": ["r²SCAN single point, 2 runs (10 atoms): 10 s (200 k-points) and 12 s (48 k-points) on 4 vCPUs (Intel Xeon).", "r²SCAN single point with band energies (10 atoms, 48 k-points, bands at 100 k-points): 9 s on 16 vCPUs (Intel Xeon).", "r²SCAN single point with band energies, 2 runs (10 atoms, 48 k-points): 5 s (bands at 10 k-points) and 17 s (bands at 35 k-points) on 4 vCPUs (Intel Xeon).", "r²SCAN+SOC single point with band energies (10 atoms, 48 k-points, with a search for the band edges over many further k-points): 5 s on 16 vCPUs (AMD EPYC).", "Together these used 6.7 vCPU-minutes."]}}